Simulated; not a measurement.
{"formula": "InGa2N3", "space_group": "Cmc2_1", "property": "lattice thermal conductivity", "of": {"temperature_K": 600}, "method": {"name": "the phonons' Boltzmann equation with three-phonon, four-phonon and isotope scattering, and wave-like tunnelling between branches, on forces from r²SCAN", "program": "The DFT code, phono3py 4.13 and FourPhonon 1.3, with our own scripts for the force constants", "known_error": "In our test of r²SCAN near 300 K on 44 crystals that are bonded in three dimensions, it lay typically 13% above single crystals' measured values and 50% above polycrystals', and one in ten was off by a factor of 2."}, "notes": ["In and Ga are ordered here on sites with like surroundings, over which a real sample may mix them at random. The conductivity is the ordered model's. Scattering by disorder is left out, so the disordered alloy's may be several times lower, above all where it mixes unlike masses.", "The conductivity is a mean over directions, for the perfect lattice as it is at 0 K, whether or not that survives to this temperature.", "The force constants were fitted to the forces in 118 randomly displaced supercells, with Born charges found by perturbation theory with r²SCAN.", "The strongest bonds set the cubic forces' share, which says little of a loosely held atom.", "The carriers' medians are weighted by the heat that each mode carries, and that of the free path needn't be the product of the other two. These medians follow whichever modes still carry the heat, so more scattering can raise them.", "Branches are counted from the lowest at each wavevector.", "The phonons' mesh has 810 wavevectors, and a listed mode's share of the heat is that of all its equivalent wavevectors together. The modes nearest Γ also stand for the longer waves that the mesh misses, so their shares, and those of the lowest frequencies, depend on the mesh.", "Tunnelling between branches is in the conductivity, and is left out of the shares of the heat and of the medians.", "The grains' walls are taken to scatter every phonon. The values by axis within one grain have the bulk crystal's tunnelling.", "Wavevectors q are in the reciprocal axes of the conventional cell.", "The remaining notes are on the crystal's structure and ground state.", "The gap in r²SCAN is typically 20 to 30% too narrow, by our tests."], "values": {"conductivity_W_per_m_K": 28, "conductivity_by_axis_W_per_m_K": {"a": 26, "b": 28, "c": 29}, "isotopically_pure_conductivity_W_per_m_K": 29, "conductivity_in_100_nm_grains_W_per_m_K": 13, "conductivity_by_axis_within_one_100_nm_grain_W_per_m_K": {"a": 11, "b": 12, "c": 15}, "frequency_below_which_heat_is_carried_in_100_nm_grains_cm-1": {"50%": 123, "90%": 229}, "percent_of_heat_by_the_lowest_three_branches_in_100_nm_grains": 47, "lattice_thermal_diffusivity_mm2_per_s": 9.3, "isochoric_heat_capacity_MJ_per_m3_K": 3.0, "heat_carriers": {"median_free_path_nm": 140, "median_speed_km_per_s": 3.4, "median_lifetime_ps": 34, "percent_of_heat_capacity_that_carries_half_the_heat": 0.79}, "frequency_below_which_heat_is_carried_cm-1": {"50%": 76, "90%": 206}, "percent_of_heat_by_frequency_cm-1": {"0 to 50": 28, "50 to 75": 21, "75 to 100": 16, "100 to 125": 8, "125 to 150": 4, "150 to 175": 4, "175 to 200": 7, "200 to 225": 6, "225 to 250": 3, "over 250": 3}, "percent_of_heat_by_branch": {"1": 24, "2": 23, "3": 25, "4": 2, "5": 2, "6": 2, "7 to 36": 23}, "modes_that_carry_the_most_heat": [{"branch": 3, "at": "q = (0, 1/9, 0)", "equivalent_wavevectors": 2, "frequency_cm-1": 44, "speed_km_per_s": 6.7, "lifetime_ps": 140, "percent_of_heat": 2.8}, {"branch": 3, "at": "q = (1/5, 1/9, 1/9)", "equivalent_wavevectors": 8, "frequency_cm-1": 76, "speed_km_per_s": 6.3, "lifetime_ps": 42, "percent_of_heat": 2.4}, {"branch": 3, "at": "q = (1/5, 0, 0)", "equivalent_wavevectors": 2, "frequency_cm-1": 46, "speed_km_per_s": 6.8, "lifetime_ps": 110, "percent_of_heat": 2.3}, {"branch": 3, "at": "q = (1/5, 1/9, 0)", "equivalent_wavevectors": 4, "frequency_cm-1": 63, "speed_km_per_s": 6.6, "lifetime_ps": 68, "percent_of_heat": 2.2}, {"branch": 3, "at": "q = (0, 1/9, 1/9)", "equivalent_wavevectors": 4, "frequency_cm-1": 61, "speed_km_per_s": 6.3, "lifetime_ps": 69, "percent_of_heat": 2.1}, {"branch": 3, "at": "q = (1/5, 0, 1/9)", "equivalent_wavevectors": 4, "frequency_cm-1": 63, "speed_km_per_s": 6.3, "lifetime_ps": 64, "percent_of_heat": 2.0}, {"branch": 1, "at": "q = (1/5, 1/9, 1/9)", "equivalent_wavevectors": 8, "frequency_cm-1": 41, "speed_km_per_s": 3.5, "lifetime_ps": 91, "percent_of_heat": 1.6}, {"branch": 2, "at": "q = (1/5, 0, 0)", "equivalent_wavevectors": 2, "frequency_cm-1": 25, "speed_km_per_s": 3.7, "lifetime_ps": 250, "percent_of_heat": 1.6}], "heat_capacity_weighted_anharmonic_linewidth_percent_of_frequency": 0.65, "cubic_forces_at_classical_thermal_displacements_percent_of_harmonic": 21, "four_phonon_percent_of_heat_carrying_phonons_scattering": 8, "tunnelling_percent_of_conductivity": 1}, "structure": {"cell": {"a": 9.919, "b": 5.72, "c": 5.335}, "sites": [["In", "4a", 0, 0.1751, 0], ["Ga", "8b", 0.1705, 0.3366, 0.4968], ["N", "4a", 0, 0.1926, 0.5935], ["N", "8b", 0.1804, 0.3467, 0.1304]], "relaxed_in": "r²SCAN", "starting_structure": "a calculated one from the Materials Project"}, "ground_state": {"method": "r²SCAN", "program": "dft", "energy_above_hull_meV_per_atom": 12, "magnetic_order": "none"}, "notes_on_the_results": {"notes": ["The conductivity would be 10% higher without four-phonon scattering, and 2% lower in the relaxation-time approximation.", "Our own correction for the longest sound waves, which phono3py's mesh samples poorly, gives 13% of the conductivity.", "By the fitted force constants, the lowest optical mode at Γ is 114 cm⁻¹, moving the atoms mostly along a, with 65% of its kinetic energy on In and 26% on Ga; and the lowest mode of the waves that double the cell, at q = (0, 0, 1/2), is 88 cm⁻¹, moving the atoms mostly along b, with 61% of its kinetic energy on In, 28% on Ga and 10% on N.", "A separate calculation of its harmonic spectrum, by frozen waves, found no imaginary mode at its own wavevectors."]}, "run_times": {"this_property": ["Drawing of randomly displaced supercells: 2 s on 4 vCPUs (AMD EPYC).", "r²SCAN single point, 66 runs: from 11 s (48 atoms, 9 k-points) to 64 s (36 atoms, 18 k-points) on 4 vCPUs, summing to 31 min.", "r²SCAN single point, 56 runs: from 5 s (48 atoms, 12 k-points) to 31 s (48 atoms, 18 k-points) on 16 vCPUs, summing to 12 min.", "r²SCAN DFPT permittivity and Born charges with their ground state (12 atoms, 144 k-points, 576-point k-mesh for the density and further k-points of its own for the field's response): 9.1 min on 4 vCPUs (Intel Xeon Platinum 8488C).", "phono3py and FourPhonon, phonon Boltzmann transport with three-phonon scattering and randomly sampled four-phonon processes, after a fit of force constants to given forces (12 atoms, 810 three-phonon q-points): 3.2 min on 16 vCPUs (AMD EPYC).", "Together these used 6.8 vCPU-hours."]}}